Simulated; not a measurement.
{"formula": "Cs2SrCu2H6", "space_group": "R-3m", "property": "effective masses", "method": {"name": "r²SCAN without spin–orbit coupling or phonons, as the bare bands' conductivity masses, averaged over each edge's carriers at 300 K", "program": "The DFT code and BoltzTraP2 26.3.1", "known_error": "We have no test on bands as narrow as its holes', whose masses depend strongly on the functional, and whose real carriers often hop as small polarons, while in our tests the electrons' masses of 12 semiconductors were 8% off HSE06's."}, "notes": ["A carrier's mass is the harmonic mean over directions.", "The distance to the next band is the least at one k-point, among the states within 0.1 eV of the edge.", "Coordinates of k are in the reciprocal axes of the conventional cell.", "The remaining notes are on the crystal's structure and ground state.", "The gap in r²SCAN is typically 20 to 30% too narrow, by our tests."], "caution": "Some of these results are doubtful; see the notes after them.", "structure": {"cell": {"a": 6.098, "c": 19.729}, "sites": [["Cs", "6c", 0, 0, 0.2152], ["Sr", "3a", 0, 0, 0], ["Cu", "6c", 0, 0, 0.4089], ["H", "18h", 0.152, 0.848, 0.5894]], "relaxed_in": "r²SCAN", "starting_structure": "a calculated one from the Alexandria database"}, "values": {"electron_mass_mₑ": 1.6, "electron_masses_by_direction_mₑ": {"in the ab plane": 1.1, "along c": 5.4}, "electron_density_of_states_mass_mₑ": 2.1, "effective_density_of_conduction_states_at_300_K_per_cm3": 7.7e+19, "conduction_bottom_at": "Γ", "distance_to_the_next_conduction_band_eV": 0.93, "hole_mass_mₑ": 6.5, "hole_masses_by_direction_mₑ": {"in the ab plane": 5.1, "along c": 14}, "hole_density_of_states_mass_mₑ": 19, "effective_density_of_valence_states_at_300_K_per_cm3": 2e+21, "valence_top_at": "near k = (0, 0.18, 1.19)", "distance_to_the_next_valence_band_eV": 0.0}, "ground_state": {"method": "r²SCAN", "program": "dft", "energy_above_hull_meV_per_atom": 98, "magnetic_order": "none"}, "notes_on_the_results": {"notes": ["The valence band comes within 0.02 eV of its top at a point near k = (0.31, 0.31, 0) too.", "HSE06 puts the conduction bottom at zone-boundary point k = (0, 0, 1.5), so the electrons' masses may differ from these.", "HSE06 puts the valence top at zone-boundary point k = (0, 0, 1.5), so the holes' masses may differ from these."]}, "run_times": {"this_property": ["r²SCAN single point with band energies, 2 runs (11 atoms, 4×4×4 k-mesh): 7 s (bands at 1 k-point) and 11 s (bands at 32 k-points) on 4 vCPUs (Intel Xeon).", "r²SCAN single point with band energies, 4 runs (11 atoms, 4×4×4 k-mesh): from 8 s (bands at 320 k-points) to 14 s (bands at 234 k-points) on 16 vCPUs (Intel Xeon), summing to 40 s.", "BoltzTraP2, band interpolation and Boltzmann transport (11 atoms, 5 bands, 441 irreducible k-points): 6 s on 4 vCPUs (AMD EPYC).", "Together these used 12 vCPU-minutes."]}}